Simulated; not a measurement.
{"formula": "V2O5", "space_group": "Pmmn", "property": "surface energy and band edges", "of": {"face": "(0 0 1)", "termination": "O, with V at 1.58 Å beneath it as cut"}, "method": {"name": "r²SCAN+rVV10 on a slab, with HSE06 for the band edges that are marked so", "program": "dft", "known_error": "In our tests on ten faces, ionisation energies were on average 0.4 eV off in HSE06 and 0.8 in r²SCAN, and up to 1.1 and 1.7 too low (MgO), and seven faces' affinities 0.3 and 0.4 eV off on average, and up to 0.9 and 1.2; the surface energy is untested."}, "notes": ["The cut breaks no bond between nearest neighbours.", "The slab is bare and stoichiometric. A learned potential (PET-OMat) chose its cut and starting positions, from which r²SCAN+rVV10 relaxed it, with its middle held. A reconstruction may have been missed.", "The remaining notes are on the crystal's structure and ground state.", "A real form can lie above another if it is made at high pressure or temperature. DFT can also misrank two forms, as r²SCAN puts rutile above anatase, and hcp Co above bcc.", "In our tests on thirteen oxides of pentavalent V, the gap in r²SCAN was from 13% narrower than the measured one to 30% wider, and more often wider."], "caution": "The crystal's structure or ground state is in some doubt; see the notes after the results.", "structure": {"origin_choice": 2, "cell": {"a": 3.535, "b": 11.563, "c": 4.222}, "sites": [["V", "4e", 0.25, 0.1018, 0.1119], ["O", "2a", 0.25, 0.25, 0.0065], ["O", "4e", 0.25, 0.1032, 0.4853], ["O", "4e", 0.25, 0.5687, 0.9962]], "relaxed_in": "r²SCAN+rVV10", "starting_structure": "a measured one from the Crystallography Open Database", "slab": {"atoms": 70, "thickness_A": 21.1, "surface_cell": {"a": 3.54, "b": 11.56, "gamma": 90.0}}}, "values": {"surface_energy_J_per_m2": 0.26, "ionisation_energy_eV": 8.91, "electron_affinity_eV": 6.86, "ionisation_energy_hse06_eV": 9.64, "electron_affinity_hse06_eV": 6.37, "gap_at_face_eV": 2.05, "tensile_surface_stress_averaged_over_directions_N_per_m": 0.9, "outer_atoms_move_out_from_slab_middle_A": {"O": 0.04}}, "measured": ["Measured on V2O5 (Pmmn): electron affinity 6.46 eV."], "ground_state": {"method": "r²SCAN+rVV10", "program": "dft", "energy_above_hull_meV_per_atom": 13, "magnetic_order": "none"}, "notes_on_the_results": {"notes": ["The remaining notes are on the crystal's structure and ground state.", "The crystal's relaxation began in space group Pmn2_1 with 14 atoms in the primitive cell, and ended within 0.03 Å of the higher symmetry of space group Pmmn.", "The crystal lies 13 meV per atom above another structure of this formula, one from our own calculations in space group P4/n."]}, "run_times": {"this_property": ["The learned potential PET-OMat, first guess at the structure, which DFT may not use (14 atoms): 8 s on 4 vCPUs (Intel Xeon).", "The learned potential PET-OMat, screening and relaxations of candidate slabs (at most 128 atoms, 12 faces): 6.5 min on 16 vCPUs (AMD EPYC).", "r²SCAN+rVV10 relaxation in a fixed cell, 2 runs (10 k-points, cell with vacuum): 94 s (42 atoms, 7 steps) and 3.5 min (70 atoms, 5 steps) on 16 vCPUs (AMD EPYC).", "r²SCAN+rVV10 single point, 2 runs (12 k-points, cell with vacuum): 39 s (42 atoms) and 43 s (70 atoms) on 16 vCPUs.", "r²SCAN+rVV10 single point, 2 runs: 9 s (14 atoms, 72 k-points) and 52 s (42 atoms, 8 k-points, cell with vacuum) on 4 vCPUs (AMD EPYC).", "r²SCAN+rVV10 single point with band energies (70 atoms, 12 k-points, bands at 23 k-points, cell with vacuum): 66 s on 16 vCPUs (AMD EPYC).", "r²SCAN+rVV10 single point with band energies, 2 runs (14 atoms, bands at 1 k-point): 7 s (36 k-points) and 8 s (64 k-points) on 4 vCPUs (AMD EPYC).", "HSE06 single point with band energies (14 atoms, 64 k-points, bands at 3 k-points): 62 s on 16 vCPUs (Intel Xeon).", "HSE06 single point (42 atoms, 8 k-points, cell with vacuum): 6.5 min on 16 vCPUs (AMD EPYC).", "Together these used 5.8 vCPU-hours."]}}